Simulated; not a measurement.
{"formula": "Na3LiZnTeO6", "space_group": "C2", "property": "band gap", "method": {"name": "HSE06, without phonons or spin–orbit coupling, but for the values that name the coupling", "program": "dft", "known_error": "In our tests on crystals other than halides to which it gave 4 to 6 eV, HSE06 missed 14 measured band gaps by 0.4 eV on average, nearly always too narrow, and 28 edges of absorption by as much, either way."}, "notes": ["HSE06's band edges were sought on its k-mesh, at points where the ground state's bands lie at or near their edges, and where its own levels pointed to a narrower gap. So a place that symmetry doesn't fix is usually taken from those bands, and is only rough.", "The change that spin–orbit coupling makes to the gap is from HSE06 made self-consistent with it.", "Coordinates of k are in the reciprocal axes of the conventional cell."], "structure": {"cell": {"a": 5.335, "b": 9.2, "c": 5.606, "beta": 108.7}, "sites": [["Na", "2a", 0, 0, 0], ["Na", "2a", 0, 0.3184, 0], ["Na", "2a", 0, 0.6713, 0], ["Li", "2b", 0, 0.1623, 0.5], ["Zn", "2b", 0, 0.8309, 0.5], ["Te", "2b", 0, 0.4961, 0.5], ["O", "4c", 0.2149, 0.6501, 0.706], ["O", "4c", 0.2253, 0.3463, 0.7072], ["O", "4c", 0.2331, 0.4929, 0.2955]], "relaxed_in": "r²SCAN", "starting_structure": "a calculated one from the Open Quantum Materials Database"}, "values": {"band_gap_eV": 4.3, "gap_type": "indirect", "valence_top_at": "near k = (0.25, 1, −0.2)", "conduction_bottom_at": "Γ", "least_direct_gap_eV": 4.38, "least_direct_gap_at": "Γ", "band_gap_with_spin_orbit_eV": 4.3, "least_direct_gap_with_spin_orbit_eV": 4.38}, "ground_state": {"method": "r²SCAN", "program": "dft", "energy_above_hull_meV_per_atom": 0, "band_gap_eV": 3.13, "band_gap_with_spin_orbit_eV": 3.13, "magnetic_order": "none"}, "run_times": {"this_property": ["HSE06 single point with band energies, 2 runs (12 atoms): 7 s (30 k-points, bands at 1 k-point) and 14 s (36 k-points, bands at 5 k-points) on 16 vCPUs (Intel Xeon).", "HSE06+SOC single point with band energies (12 atoms, 30 k-points, bands at 1 k-point): 43 s on 16 vCPUs (Intel Xeon).", "Together these used 17 vCPU-minutes."]}}